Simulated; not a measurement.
{"formula": "Li3Ce2US6", "space_group": "C2/m", "property": "effective masses", "method": {"name": "r²SCAN without spin–orbit coupling or phonons, as the bare bands' conductivity masses, averaged over each edge's carriers at 300 K", "program": "The DFT code and BoltzTraP2 26.3.1", "known_error": "We have no test on magnets or on bands as narrow as its holes', whose masses depend strongly on the functional, and whose real carriers often hop as small polarons."}, "notes": ["A carrier's mass is the harmonic mean over directions.", "The distance to the next band is the least at one k-point, among the states within 0.1 eV of the edge.", "The moments are held in their order, which a real crystal may have lost at 300 K. Another order, even of nearly the same energy, can halve or double a heavy mass.", "Values are capped at 50 mₑ. A heavier mass is only rough, and the interpolation's noise can make it far too light.", "In reality an actinide's 5f bands are much changed by spin–orbit coupling and by correlation, which are left out, so the figures for any edge that is made of them are only a rough guide.", "The remaining notes are on the crystal's structure and ground state.", "r²SCAN leaves the 4f electron of trivalent Ce at the Fermi level, which can make an insulator a metal. A partly filled 4f shell has several states in r²SCAN, and a calculation can end in one that is up to 0.1 eV per atom above the lowest.", "A partly filled 5f shell has several states in r²SCAN, and a calculation can end in one that is up to 0.1 eV per atom above the lowest, with another gap and another ranking of the magnetic orders.", "The ground state's moments on uranium are the spins alone, without the orbital moments that spin–orbit coupling brings. The real moments on uranium, and their order, may be quite different, or they may vanish.", "r²SCAN puts the filled 5f levels of uranium too high and the empty ones too low, so the real gap may be much wider than r²SCAN's.", "With spin–orbit coupling a gap in r²SCAN is usually too narrow, so it needn't be nearer the real one than the gap without.", "r²SCAN can choose the wrong magnetic order, or give one to a crystal that really has none."], "caution": "Some of these results are doubtful; see the notes after them.", "values": {"electron_mass_mₑ": 0.67, "electron_masses_by_direction_mₑ": {"along b": 0.65, "at 9° from a": 0.66, "at 9° from the normal to the ab plane": 0.7}, "electron_density_of_states_mass_mₑ": 1.4, "effective_density_of_conduction_states_at_300_K_per_cm3": 4.4e+19, "distance_to_the_next_conduction_band_of_its_spin_eV": 0.21, "hole_mass_mₑ": 7.3, "hole_masses_by_direction_mₑ": {"along b": 4.7, "along a": 5.0, "normal to the ab plane": "over 50"}, "hole_density_of_states_mass_mₑ": 12, "effective_density_of_valence_states_at_300_K_per_cm3": 1.1e+21, "distance_to_the_next_valence_band_of_its_spin_eV": 0.0}, "structure": {"cell": {"a": 7.049, "b": 12.213, "c": 6.644, "beta": 110.66}, "sites": [["Li", "2a", 0, 0, 0], ["Li", "4g", 0, 0.3373, 0], ["Ce", "4h", 0, 0.167, 0.5], ["U", "2d", 0, 0.5, 0.5], ["S", "4i", 0.2565, 0, 0.7554], ["S", "8j", 0.2493, 0.336, 0.7563]], "relaxed_in": "r²SCAN", "starting_structure": "a calculated one from the Alexandria database"}, "ground_state": {"method": "r²SCAN", "program": "dft", "energy_above_hull_meV_per_atom": 44, "magnetic_order": "antiferromagnetic"}, "notes_on_the_results": {"notes": ["Spin–orbit coupling, which is left out, takes much of r²SCAN's gap, so the real masses may be far from these, and even several times lighter.", "Holes: 4.71 mₑ along b, 5.03 along a and 1300 normal to the ab plane, with a harmonic mean of 7.28. Their density-of-states mass, with all bands and valleys, is 12.3 mₑ. At the edge's own wavevector, the next band of its spin lies 0.09 eV lower. Among the states within 0.1 eV of the edge, that vertical distance falls to zero.", "The gap of these bands, 0.36 eV, is well under HSE06's, 0.96, so their edges may be other states than the real ones, or have other shapes.", "The conduction band may be cerium's 4f, which r²SCAN misplaces.", "The magnetic cell is twice as large as the crystal's primitive cell. That folds the bands, so the next band can be the same one, brought from another wavevector."]}, "run_times": {"this_property": ["r²SCAN single point with band energies, 5 runs (24 atoms, 81 k-points, spin-polarised): from 91 s (bands at 39 k-points) to 5.3 min (bands at 320 k-points) on 16 vCPUs (Intel Xeon), summing to 19 min.", "BoltzTraP2, band interpolation and Boltzmann transport (24 atoms, 20 bands, 498 irreducible k-points): 11 s on 4 vCPUs (AMD EPYC).", "Together these used 5.1 vCPU-hours."]}}